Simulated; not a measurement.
{"formula": "Sr2Zn17", "space_group": "R-3m", "property": "core-level shift in X-ray photoemission", "of": {"line": "Sr 3d", "reference": "strontium, in space group 225"}, "method": {"name": "r²SCAN without spin–orbit coupling, with a core electron lifted to the Fermi level on one atom in a supercell of 38 atoms, and the valence electrons relaxed (ΔSCF). Our own script subtracts the reference crystal's result", "program": "VASP 6.6.1", "known_error": "In our tests on 43 lines of metals it missed the measured shifts by 0.3 eV on average, and Pd's and Pt's in intermetallics were about 0.6 too high."}, "notes": ["A positive shift is a higher binding energy than the reference's. The initial-state part is from the level's depth in the ground state, and the screening part is positive where the hole is screened less well than in the reference. Satellites, vibrations and surfaces are left out.", "The level's depth is from the crystal's own cell, and the screening part from two runs of the supercell with the same settings, with the hole and without. There the hole's atom is a species of its own, and the others may have softer PAW files.", "The reference was calculated at its measured structure."], "structure": {"cell": {"a": 9.068, "c": 13.224}, "sites": [["Sr", "6c", 0, 0, 0.3397], ["Zn", "6c", 0, 0, 0.0982], ["Zn", "9d", 0.5, 0, 0.5], ["Zn", "18f", 0.2887, 0, 0], ["Zn", "18h", 0.1657, 0.8343, 0.4896]], "relaxed_in": "r²SCAN", "starting_structure": "a calculated one from the Alexandria database"}, "values": {"binding_energy_from_the_fermi_level_eV": 132.37, "binding_energy_shift_eV": -1.83, "initial_state_part_eV": -1.92, "screening_part_eV": 0.1, "counted_from": "the Fermi level", "reference_counted_from": "the Fermi level"}, "ground_state": {"method": "r²SCAN", "program": "our DFT code", "energy_above_hull_meV_per_atom": 42, "magnetic_order": "none"}, "run_times": {"this_property": ["VASP, r²SCAN ground state with its core levels, 2 runs: 19 s (1 atom, 16×16×16 k-mesh) and 6.1 min (19 atoms, 400 k-points) on 16 vCPUs (AMD EPYC).", "VASP, r²SCAN ΔSCF core-level binding energy from a ground state and a core-hole run, 2 runs: 10 min (38 atoms, 50 k-points) and 13 min (27 atoms, 16 k-points) on 16 vCPUs.", "Together these used 7.9 vCPU-hours.", "Its runs, timed or not, include those on its reference."]}}